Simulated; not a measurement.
{"formula": "VWRh2", "space_group": "P4/mmm", "property": "plasma frequency and Fermi velocity", "method": {"name": "r²SCAN", "program": "The DFT code and BoltzTraP2 26.3.1", "known_error": "In our tests on 28 metals, its plasma frequencies missed the measured ones by 13% in the median and were mostly too high, most of all in the magnets Fe and FeSn, at 1.7 and 2.6 times the measured."}, "notes": ["BoltzTraP2 interpolated the bands from 322 irreducible k-points. The sums over the Fermi surface are at 300 K, without spin–orbit coupling. The plasma frequency is Drude's, unscreened. All electrons are taken to have one mean free path λ, which isn't calculated. Correlations that make electrons heavier are left out."], "values": {"plasma_frequency_eV": 7.17, "rms_fermi_velocity_1e5_m_per_s": 5.91, "resistivity_times_mean_free_path_1e-16_ohm_m2": 6.08, "lowest_plasma_frequency_eV": 7.14, "highest_plasma_frequency_eV": 7.23, "resistivity_times_mean_free_path_along_best_axis_1e-16_ohm_m2": 5.86, "resistivity_times_mean_free_path_along_worst_axis_1e-16_ohm_m2": 6.58}, "structure": {"cell": {"a": 3.839, "c": 3.803}, "sites": [["V", "1a", 0, 0, 0], ["W", "1c", 0.5, 0.5, 0], ["Rh", "2e", 0, 0.5, 0.5]], "relaxed_in": "r²SCAN", "starting_structure": "a calculated one from the Alexandria database"}, "ground_state": {"method": "r²SCAN", "program": "dft", "energy_above_hull_meV_per_atom": 56, "magnetic_order": "none"}, "notes_on_the_results": {"notes": ["The plasma frequency is 7.14 eV in the ab plane and 7.23 along c, with a root mean square of 7.17. On their own k-mesh, these sums have 0.79 states per eV and atom at the Fermi level.", "The resistivity times λ is 5.86 × 10⁻¹⁶ Ω m² in the ab plane and 6.58 along c, with a harmonic mean of 6.08."]}, "run_times": {"this_property": ["r²SCAN single point with band energies, 3 runs (4 atoms, 700 k-points): from 8 s (bands at 135 k-points) to 10 s (bands at 322 k-points) on 4 vCPUs (AMD EPYC), summing to 27 s.", "BoltzTraP2, band interpolation and Boltzmann transport, 2 runs (4 atoms, 6 bands): 12 s (135 irreducible k-points) and 13 s (322 irreducible k-points) on 4 vCPUs (AMD EPYC).", "Together these used 3.5 vCPU-minutes."]}}